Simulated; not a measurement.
{"formula": "TaNiB3", "space_group": "Cmcm", "property": "electric field gradients and quadrupole couplings", "method": {"name": "r²SCAN", "program": "our DFT code", "known_error": "In our tests on 74 crystals, 83 quadrupole couplings of various elements lay typically 10% from the measured ones, and within 25% four times in five, though small ones can be far off."}, "notes": ["The gradients are for atoms at rest. Vzz is the tensor's principal value of largest size. A coupling is the size of eQVzz/h, for the isotope's tabulated quadrupole moment Q (Stone, IAEA, INDC(NDS)-0833, 2021). A site's number counts its element's sites in the structure's order.", "Spin–orbit coupling is left out, which can move the gradients at and beside Ta. In our tests it moved some heavy elements' by next to nothing, and Bi's in Bi₂Se₃ by over half.", "The gradient at Ni is less sure than the known error says. In our repeats of gradients over 0.3 × 10²¹ V/m² that passed our other checks, our DFT code's and VASP's sizes differed by over a quarter at 17 of 48 sites of Ni and 12 of 44 of Ir, against 4% of all others."], "caution": "Some of these results are doubtful; see the notes after them.", "values": {"sites": {"Ta": {"Vzz_1e21_V_per_m2": 8.95, "asymmetry": 0.89, "isotope": "181Ta", "quadrupole_coupling_size_MHz": 686, "highest_NQR_line_MHz": 135}, "Ni": {"Vzz_1e21_V_per_m2": -4.91, "asymmetry": 0.36, "isotope": "61Ni", "quadrupole_coupling_size_MHz": 19.2, "highest_NQR_line_MHz": 9.82}, "B1": {"Vzz_1e21_V_per_m2": -0.49, "asymmetry": 0.87, "Vzz_axis": "along c", "isotope": "11B", "quadrupole_coupling_size_MHz": 0.485, "highest_NQR_line_MHz": 0.271}, "B2": {"Vzz_1e21_V_per_m2": -0.12, "asymmetry": 0.99, "isotope": "11B", "quadrupole_coupling_size_MHz": 0.118, "highest_NQR_line_MHz": 0.068}, "B3": {"Vzz_1e21_V_per_m2": 0.42, "asymmetry": 0.34, "Vzz_axis": "along a", "isotope": "11B", "quadrupole_coupling_size_MHz": 0.411, "highest_NQR_line_MHz": 0.209}}}, "structure": {"cell": {"a": 3.221, "b": 17.875, "c": 3.044}, "sites": [["Ta", "4c", 0, 0.0758, 0.25], ["Ni", "4c", 0, 0.7943, 0.25], ["B", "4c", 0, 0.3721, 0.25], ["B", "4c", 0, 0.4749, 0.25], ["B", "4c", 0, 0.6789, 0.25]], "relaxed_in": "r²SCAN", "starting_structure": "a calculated one from the Open Quantum Materials Database"}, "ground_state": {"method": "r²SCAN", "program": "our DFT code", "energy_above_hull_meV_per_atom": 58, "magnetic_order": "none"}, "notes_on_the_results": {"notes": ["By Löwdin's projections, B1's p orbital along the axis of Vzz holds 0.91 electrons, and the two across it 0.90 each on average; B2's p orbital along the axis of Vzz holds 0.86 electrons, and the two across it 0.89 each on average; B3's p orbital along the axis of Vzz holds 0.91 electrons, and the two across it 0.90 each on average. These counts move charge from anions to cations, so they compare only between sites with like neighbours, and to about 0.03 electron. In our tests an imbalance of under 0.2 electron followed the gradient poorly.", "At Ta and Ni, a coarser mesh of k-points may change the gradient by up to a quarter, or by 0.04 × 10²¹ V/m² where it is small.", "Where the asymmetry is near 1, Vzz's sign and axis say little."]}, "run_times": {"this_property": ["Our DFT code, r²SCAN single point with electric field gradients, 2 runs (10 atoms): 14 s (2,080 k-points) and 22 s (4,500 k-points) on 16 vCPUs (AMD EPYC).", "Our DFT code, r²SCAN single point (10 atoms, 960 k-points): 27 s on 4 vCPUs (AMD EPYC).", "Together these used 11 vCPU-minutes."]}}